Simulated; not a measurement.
{"material": "amorphous SiO₂/largely crystalline HfO₂ with an oxide layer of 50% Be and 50% V, at 10.9×10¹⁴ cations/cm²", "family": "thinner and thicker dipole layers between amorphous silica and largely crystalline hafnia", "design": {"dopant": "V", "codopant": "Be", "share": 50, "cations": 12}, "added_cations_1e14_per_cm2": {"Be": 5.44, "V": 5.44}, "method": "Learned potentials made this structure. NEP89 quenched the two films, and PET-MAD relaxed them, and then, with every mass set to 25 u, melted the middle of the stack at 5000 K, held it at 3200 K for 4.5 ps, cooled it to 1400 K in 9 ps and then to 100 K, and relaxed it. r²SCAN at 500 eV (PAW, Γ point, dipole correction) then relaxed it for up to 12 steps, towards 0.12 eV/Å. Atoms tagged 0 stayed where the potentials put them, and those tagged 2 moved as one body. The undoped stacks' and crystalline oxides' values were calculated beforehand in the DFT code, with the same PAW files. A threshold shift is the vacuum step of a blank, which is the same stack with a layer of HfO₂, less this stack's. The blank's layer has as many cations as this one. What HSE06 adds to the blank is taken from a blank with eight. No cell was tested for whether bonds still join the silica to the hafnia.", "check_against_measurements": "At this dose the method failed its check. With La, Al and Y, mean shifts from the blank were 0.37 V off, where predicting no shift gives 0.29, though the three came out in the measured order. From the stack with no layer, which wasn't the check's zero, they were 0.20 V off. The measured values were interpolated or scaled from other doses, and the other elements and quantities are unchecked at this one. No measured shift was compared for Be. No measured shift was compared for V.", "limits": "There is no silicon channel, gate metal or fixed charge, and the layer was put at the interface by hand. The potentials have no explicit long-range electrostatics. PET-MAD's energies favour large dipoles more than r²SCAN's do, so it probably exaggerates differences between layers. The slab's free faces can set its gap. The melt's height is fixed by an assumed volume for each oxide, which the added thickness mostly repeats.", "note": "This is one small glass. Its step scatters from glass to glass by 0.6 to 1.2 V, depending on the layer, so only the mean of many is a prediction. A state's shares are as the DFT code divides it among the atoms, and another division would give other shares.", "zero_of_the_shifts": "The blank only adds HfO₂ to HfO₂, which should shift nothing, yet its vacuum step lies 0.41 ± 0.05 V from that of the stack with no layer, for an unknown cause. So the zero of these shifts is unsure by about that much, and those from the blank were mostly more negative than the measured ones. This layer's mean shift is negative from the blank and positive from the stack with no layer, so the calculation doesn't show which way it moves a threshold.", "threshold_shift_of_all_cells_V": {"mean": -0.042, "standard_error": 0.078, "cells": 124, "mean_from_the_stack_with_no_layer": 0.357}, "r2SCAN": {"vacuum_step_hafnia_less_silica_eV": -1.772, "slab_gap_eV": 2.182, "highest_filled_state_shares": {"O": 0.94, "Si": 0.02, "Hf": 0.0, "Be": 0.03, "V": 0.0}, "lowest_empty_state_shares": {"O": 0.26, "Si": 0.0, "Hf": 0.03, "Be": 0.0, "V": 0.7}, "threshold_shift_V": -0.098, "largest_force_left_eV_per_angstrom": 0.089, "dopants": {"Be": {"effective_coordination_number": 3.24, "oxygen_bond_angstrom": 1.592, "share_of_its_oxygens_on_Si": 0.6, "share_of_its_oxygens_on_Hf": 0.25}, "V": {"effective_coordination_number": 3.76, "oxygen_bond_angstrom": 1.707, "share_of_its_oxygens_on_Si": 0.19, "share_of_its_oxygens_on_Hf": 0.38}}, "Si_O_Si_bridges": 41, "oxygens_on_one_Si": 13, "O_O_bonds": 0}, "structure_from_the_learned_potentials": {"cell_angstrom": [10.5, 10.5, 30.0], "elements": "O Si Si O Si Si O O O O O O O O Si Si O Si O O Si O Si O O O O O O O O O Si Si Si Si O Si O O O O O O O O O Si Si Si O O Si O Si Si Si O O Si O Si O O O O O O O O Si O O O O Hf O Hf Hf O O Hf O O Hf O O O O O O O O O Hf O O O O Hf Hf O Hf Hf Hf O O Hf O Hf O O Hf Hf Hf O Hf O Hf Hf O Hf O O O O O O O O O O O O Hf O O Hf O O Hf Hf O O Be V O O O O V O O Be O O O Be O O V O Be O O O O Be O Be O V O O V O V", "tags": "001111010100100111101010100001111000001110011111100001000101111000001001212112212111211222221112121212211222212222211212111111122121111222211212111111111111111111111111111111111", "positions_angstrom": [[3.792, 8.636, 7.736], [7.759, 6.128, 6.004], [8.866, 0.912, 8.906], [1.289, 9.99, 12.484], [10.336, 8.78, 8.87], [1.986, 9.509, 11.068], [2.529, 9.743, 5.807], [4.071, 5.079, 9.884], [0.84, 8.974, 7.611], [9.672, 7.337, 9.048], [9.82, 1.981, 8.139], [0.315, 0.647, 6.119], [0.684, 9.112, 10.192], [5.934, 2.507, 5.713], [5.158, 8.145, 8.478], [7.121, 8.817, 12.939], [7.12, 8.348, 14.564], [3.122, 1.237, 9.193], [5.977, 6.006, 16.693], [5.305, 6.587, 8.095], [0.81, 5.209, 12.836], [7.894, 6.068, 7.614], [4.781, 5.029, 11.345], [7.062, 10.428, 5.667], [6.638, 3.042, 9.668], [6.581, 5.103, 5.555], [7.075, 1.338, 7.865], [5.059, 8.904, 5.43], [7.426, 7.683, 5.594], [5.126, 8.25, 10.062], [2.965, 8.332, 11.516], [2.338, 1.902, 12.626], [7.51, 4.064, 10.606], [0.003, 4.905, 6.142], [1.467, 10.311, 6.892], [2.9, 5.617, 5.936], [6.392, 8.9, 7.735], [5.436, 4.038, 6.021], [4.109, 3.74, 12.025], [4.444, 6.424, 12.032], [6.162, 0.553, 10.392], [0.161, 3.307, 5.989], [8.515, 2.015, 5.816], [6.385, 5.038, 11.2], [8.536, 10.218, 15.836], [8.598, 1.119, 10.411], [2.774, 2.571, 10.036], [0.906, 9.155, 13.94], [6.034, 1.602, 9.227], [7.073, 1.446, 6.247], [10.377, 5.223, 7.741], [4.625, 1.343, 8.445], [3.629, 8.592, 6.101], [8.639, 4.885, 9.769], [6.535, 8.962, 6.096], [9.963, 1.967, 6.519], [4.356, 5.309, 8.36], [1.501, 4.262, 11.674], [9.2, 5.596, 5.421], [2.642, 3.095, 11.627], [2.928, 0.038, 10.268], [4.543, 7.959, 11.557], [9.161, 9.886, 8.52], [1.372, 5.433, 5.468], [4.016, 4.548, 5.349], [2.956, 5.472, 7.562], [5.168, 4.098, 7.636], [2.117, 0.875, 7.966], [10.233, 1.623, 12.768], [3.246, 7.139, 5.529], [9.157, 5.873, 8.594], [10.387, 6.354, 12.236], [4.29, 7.591, 24.651], [9.974, 8.473, 13.882], [0.792, 10.406, 24.606], [6.041, 10.449, 20.527], [5.972, 8.905, 19.031], [0.792, 3.786, 23.116], [4.292, 9.037, 23.129], [9.033, 4.377, 18.813], [6.044, 5.201, 22.634], [2.649, 5.411, 20.402], [6.007, 3.708, 19.159], [6.094, 0.58, 16.066], [4.291, 3.785, 23.118], [3.244, 7.151, 17.224], [0.809, 9.74, 20.898], [6.044, 10.45, 22.644], [0.791, 5.151, 24.591], [7.789, 10.405, 24.605], [7.794, 5.152, 24.591], [2.542, 5.199, 22.635], [7.809, 4.055, 21.022], [4.345, 1.197, 20.996], [2.694, 10.358, 20.465], [7.789, 2.347, 24.647], [2.806, 3.982, 19.008], [7.789, 7.592, 24.649], [7.463, 6.55, 20.238], [6.041, 6.447, 24.221], [7.879, 2.742, 19.172], [4.29, 2.345, 24.649], [0.792, 9.039, 23.131], [0.922, 3.018, 18.715], [4.864, 10.064, 17.378], [2.542, 2.671, 22.834], [9.542, 7.924, 22.839], [7.791, 9.038, 23.13], [9.54, 10.451, 22.649], [5.994, 5.256, 20.52], [6.041, 7.924, 22.838], [2.541, 10.452, 22.646], [9.541, 6.446, 24.221], [9.54, 1.204, 24.23], [2.541, 6.447, 24.221], [9.652, 6.858, 19.145], [9.316, 5.421, 20.498], [0.791, 2.347, 24.645], [9.45, 0.145, 20.487], [6.041, 1.2, 24.228], [0.728, 7.139, 16.873], [9.801, 5.825, 17.293], [1.839, 6.951, 19.487], [4.362, 9.119, 21.052], [0.739, 4.454, 20.707], [5.425, 1.015, 18.748], [9.91, 1.98, 19.698], [9.54, 2.672, 22.835], [4.295, 10.403, 24.603], [1.258, 9.555, 17.394], [4.292, 5.151, 24.591], [4.475, 6.564, 20.103], [8.588, 4.895, 16.058], [9.095, 9.738, 18.826], [8.008, 8.139, 18.87], [9.542, 5.199, 22.633], [6.04, 2.672, 22.834], [7.79, 3.786, 23.116], [2.542, 7.925, 22.839], [4.273, 4.041, 21.043], [4.241, 2.555, 19.539], [2.541, 1.202, 24.228], [7.797, 9.27, 21.007], [0.791, 7.592, 24.65], [4.519, 8.175, 19.714], [1.958, 7.768, 17.889], [3.292, 0.493, 16.528], [5.367, 8.494, 16.369], [8.091, 1.843, 17.434], [8.333, 7.7, 16.95], [9.213, 2.82, 13.225], [7.579, 1.279, 20.519], [8.2, 3.321, 11.876], [8.216, 8.65, 15.672], [2.385, 1.515, 19.375], [0.688, 4.463, 17.466], [6.548, 5.722, 14.329], [2.623, 6.877, 14.352], [7.53, 10.34, 12.643], [2.134, 8.31, 14.432], [6.875, 4.805, 15.738], [3.389, 9.183, 18.852], [7.426, 0.475, 11.281], [4.203, 6.842, 14.698], [8.292, 2.204, 14.572], [10.21, 4.143, 13.624], [5.501, 8.697, 12.599], [9.46, 7.471, 12.715], [1.888, 5.66, 13.91], [1.191, 1.046, 13.052], [8.062, 7.77, 12.185], [5.676, 7.138, 15.311], [0.882, 1.742, 17.104], [6.245, 3.317, 15.886], [7.676, 1.146, 15.911], [0.974, 0.156, 14.734], [1.589, 0.368, 16.429]]}, "structure_after_r2SCAN": {"cell_angstrom": [10.5, 10.5, 30.0], "elements": "O Si Si O Si Si O O O O O O O O Si Si O Si O O Si O Si O O O O O O O O O Si Si Si Si O Si O O O O O O O O O Si Si Si O O Si O Si Si Si O O Si O Si O O O O O O O O Si O O O O Hf O Hf Hf O O Hf O O Hf O O O O O O O O O Hf O O O O Hf Hf O Hf Hf Hf O O Hf O Hf O O Hf Hf Hf O Hf O Hf Hf O Hf O O O O O O O O O O O O Hf O O Hf O O Hf Hf O O Be V O O O O V O O Be O O O Be O O V O Be O O O O Be O Be O V O O V O V", "tags": "001111010100100111101010100001111000001110011111100001000101111000001001212112212111211222221112121212211222212222211212111111122121111222211212111111111111111111111111111111111", "positions_angstrom": [[3.792, 8.636, 7.736], [7.759, 6.128, 6.004], [8.872, 0.922, 8.905], [1.217, 10.064, 12.477], [10.359, 8.773, 8.887], [1.992, 9.554, 11.099], [2.529, 9.743, 5.807], [4.073, 5.127, 9.891], [0.84, 8.974, 7.611], [9.679, 7.336, 9.054], [9.82, 1.981, 8.139], [0.315, 0.647, 6.119], [0.74, 9.08, 10.198], [5.934, 2.507, 5.713], [5.158, 8.145, 8.478], [7.228, 8.991, 12.891], [7.284, 8.643, 14.522], [3.117, 1.272, 9.186], [6.237, 6.52, 16.673], [5.305, 6.587, 8.095], [1.007, 5.429, 12.832], [7.894, 6.068, 7.614], [4.806, 5.098, 11.339], [7.062, 10.428, 5.667], [6.613, 3.087, 9.653], [6.581, 5.103, 5.555], [7.075, 1.338, 7.865], [5.059, 8.904, 5.43], [7.426, 7.683, 5.594], [5.124, 8.278, 10.06], [3.036, 8.465, 11.62], [2.331, 2.026, 12.584], [7.49, 4.113, 10.569], [0.003, 4.905, 6.142], [1.467, 10.311, 6.892], [2.9, 5.617, 5.936], [6.392, 8.9, 7.735], [5.436, 4.038, 6.021], [4.194, 3.77, 12.003], [4.455, 6.485, 12.037], [6.17, 0.599, 10.386], [0.161, 3.307, 5.989], [8.515, 2.015, 5.816], [6.406, 5.134, 11.155], [8.801, 10.6, 15.685], [8.609, 1.216, 10.393], [2.794, 2.636, 10.005], [0.95, 9.353, 14.013], [6.03, 1.632, 9.212], [7.073, 1.446, 6.247], [10.377, 5.223, 7.741], [4.625, 1.343, 8.445], [3.629, 8.592, 6.101], [8.663, 4.889, 9.768], [6.535, 8.962, 6.096], [9.963, 1.967, 6.519], [4.356, 5.309, 8.36], [1.665, 4.474, 11.652], [9.2, 5.596, 5.421], [2.7, 3.2, 11.587], [2.897, 0.108, 10.295], [4.596, 8.023, 11.575], [9.179, 9.889, 8.581], [1.372, 5.433, 5.468], [4.016, 4.548, 5.349], [2.956, 5.472, 7.562], [5.168, 4.098, 7.636], [2.117, 0.875, 7.966], [10.252, 1.768, 12.754], [3.246, 7.139, 5.529], [9.157, 5.873, 8.594], [10.65, 6.685, 12.335], [4.551, 8.281, 24.475], [9.964, 8.691, 14.13], [1.054, 11.095, 24.43], [6.305, 11.062, 20.334], [6.233, 9.486, 18.851], [1.053, 4.475, 22.94], [4.554, 9.727, 22.953], [9.374, 4.935, 18.648], [6.306, 5.89, 22.459], [2.908, 6.011, 20.253], [6.284, 4.294, 18.999], [6.334, 0.999, 15.925], [4.553, 4.474, 22.942], [3.47, 7.515, 17.289], [1.074, 10.385, 20.741], [6.305, 11.14, 22.469], [1.052, 5.841, 24.415], [8.051, 11.094, 24.43], [8.055, 5.842, 24.415], [2.804, 5.889, 22.459], [8.073, 4.692, 20.846], [4.594, 1.842, 20.828], [2.951, 10.98, 20.277], [8.051, 3.037, 24.471], [3.044, 4.582, 18.863], [8.051, 8.282, 24.474], [7.717, 7.152, 20.02], [6.302, 7.137, 24.045], [8.15, 3.334, 18.976], [4.551, 3.035, 24.473], [1.053, 9.729, 22.956], [1.188, 3.596, 18.5], [5.065, 10.59, 17.208], [2.804, 3.36, 22.658], [9.803, 8.614, 22.664], [8.053, 9.728, 22.954], [9.802, 11.141, 22.474], [6.256, 5.876, 20.332], [6.302, 8.614, 22.662], [2.802, 11.141, 22.471], [9.802, 7.136, 24.045], [9.801, 1.893, 24.054], [2.803, 7.136, 24.045], [9.912, 7.427, 18.976], [9.599, 6.018, 20.325], [1.053, 3.037, 24.47], [9.699, 0.747, 20.295], [6.302, 1.89, 24.052], [0.983, 7.735, 16.827], [10.057, 6.363, 17.122], [2.016, 7.589, 19.487], [4.629, 9.765, 20.87], [1.007, 5.053, 20.597], [5.617, 1.569, 18.576], [10.18, 2.566, 19.512], [9.802, 3.362, 22.66], [4.557, 11.093, 24.427], [1.477, 10.125, 17.378], [4.554, 5.84, 24.416], [4.728, 7.187, 19.955], [8.81, 5.366, 15.944], [9.377, 10.285, 18.661], [8.282, 8.692, 18.63], [9.804, 5.889, 22.458], [6.301, 3.361, 22.659], [8.052, 4.476, 22.941], [2.804, 8.615, 22.663], [4.542, 4.675, 20.869], [4.502, 3.166, 19.361], [2.803, 1.892, 24.053], [8.046, 9.918, 20.846], [1.053, 8.281, 24.474], [4.79, 8.778, 19.556], [2.225, 8.297, 17.862], [3.474, 0.958, 16.314], [5.42, 8.948, 16.239], [8.341, 2.239, 17.35], [8.655, 8.147, 16.764], [9.315, 3.055, 13.135], [7.836, 1.903, 20.322], [8.191, 3.397, 11.844], [8.676, 8.968, 15.336], [2.653, 2.101, 19.157], [0.984, 5.02, 17.231], [6.642, 6.056, 14.271], [2.752, 7.07, 14.373], [7.572, 10.522, 12.614], [2.164, 8.47, 14.433], [7.083, 5.261, 15.705], [3.622, 9.72, 18.693], [7.439, 0.617, 11.253], [4.322, 7.146, 14.711], [8.412, 2.635, 14.546], [10.332, 4.372, 13.48], [5.624, 8.732, 12.573], [9.582, 7.661, 12.787], [2.071, 5.799, 13.952], [1.2, 1.168, 13.033], [8.241, 7.974, 12.18], [5.804, 7.553, 15.268], [1.11, 2.29, 16.907], [6.437, 3.804, 15.977], [7.938, 1.502, 15.841], [1.094, 0.398, 14.682], [1.773, 0.855, 16.32]]}, "run_times": ["melt and quench of 2 cells with the learned potential PET-MAD, 64 runs (177 atoms): 2,160 to 5,797 s each on 4 vCPUs (AMD EPYC, Intel Xeon).", "r²SCAN relaxation, 128 runs (177 atoms): 133 to 955 s each on 16 vCPUs (AMD EPYC, Intel Xeon).", "HSE06 single point, 4 runs (177 atoms): 702 to 1,275 s each on 16 vCPUs (AMD EPYC, Intel Xeon)."]}